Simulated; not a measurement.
{"formula": "CdSc2Se4", "space_group": "Fd-3m", "property": "doping limits", "method": {"name": "r²SCAN+rVV10 supercells of the charged native defects, at one k-point, corrected for their size, and set against HSE06's band edges", "program": "VASP 6.6.1, with our DFT code for the band edges and the permittivity, and pydefect 0.10.1 for the correction", "known_error": "Where two crystals' limits differed by 0.75 eV or more, the one with the lower value had reached the higher measured carrier density in 26 of 26 p-type pairs, mostly against three oxides, and 36 of 47 n-type ones, and in wide gaps the limits can be too hopeful by 0.7 eV or more."}, "notes": ["The limits are from vacancies of Cd, Sc and Se; interstitial Cd, Sc and Se; the antisites Se on Cd, Se on Sc, Cd on Se, Sc on Se, Sc on Cd and Cd on Sc. Net charges are in brackets, with any spin. With its electrons paired, each is taken at its usual charges, or, if it has none, at growing charges of both signs, up to one that is too great for it, and beyond 4 only as far as its ions' full charges lead. Unpaired electrons are tried where one of those states has a level for them. A listed state needn't be the defect's stable one anywhere in the gap, and at a high charge may include carriers that the host traps beside it. The supercell has 56 atoms, and its images lie 11.2 Å apart. There, at one mean-value k-point, away from Γ, VASP relaxed 47 defect structures with PBEsol, and then, with r²SCAN+rVV10, each defect's best at each charge that it held. A relaxation stops, often at its first step in the second functional, once it is predicted to gain under 4 meV more in the first or 8 meV in the second, and that gain is counted. One that runs out of steps may have up to 50 meV left. The size correction (after Kumagai and Oba) uses a static permittivity of 15.5.", "A limit is the Fermi level at which the first of these native defects costs nothing, and says nothing of whether a dopant dissolves or is shallow."], "caution": "The crystal's structure or ground state is in some doubt; see the notes after the results.", "structure": {"origin_choice": 2, "cell": {"a": 11.229}, "sites": [["Cd", "8a", 0.125, 0.125, 0.125], ["Sc", "16d", 0.5, 0.5, 0.5], ["Se", "32e", 0.2596, 0.2596, 0.2596]], "relaxed_in": "r²SCAN+rVV10", "starting_structure": "a calculated one from the Materials Project"}, "values": {"host_band_gap_eV": 1.36, "p_type_limit_above_valence_band_eV": -0.2, "n_type_limit_below_conduction_band_eV": -0.57, "growth_for_these_limits": "the best for each doping"}, "ground_state": {"method": "r²SCAN+rVV10", "program": "our DFT code", "energy_above_hull_meV_per_atom": 0, "magnetic_order": "none"}, "notes_on_the_results": {"notes": ["Aligned by the mean electrostatic potential, HSE06's valence-band top lies 0.23 eV below r²SCAN+rVV10's, and its conduction-band bottom 0.27 eV above r²SCAN+rVV10's, whose gap is 0.86 eV with the supercell's settings. The chemical potentials are bounded by the crystal's competing phases, calculated in our DFT code with r²SCAN+rVV10 at 0 K. Any lower form of its own formula is ignored.", "p-type limit: −0.20 eV, counted from the valence-band top into the gap, and so inside the band. Only with the Fermi level there would Sc on Cd (+) cost nothing. By HSE06's edges that is too near the edge to tell whether p-type doping is hindered. This is in the growth that favours p-type doping most, with chemical potentials, counted from the elements at 0 K, of −1.45 eV for Cd, −4.95 eV for Sc and 0.00 eV for Se, in equilibrium with elemental Se and solid CdSe from the Materials Project.", "In that growth, with the Fermi level at the valence-band top, the formation energies, in the order in which the donors would pin it, are 0.20 eV for Sc on Cd (+), 0.93 eV for interstitial Sc (3+), 0.76 eV for interstitial Cd (2+), 0.81 eV for Se on Cd (2+), 0.47 eV for Se on Sc (+), 2.39 eV for Cd on Se (4+), 1.22 eV for the Se vacancy (2+), 3.09 eV for Sc on Se (5+), 1.72 eV for interstitial Sc (2+, spin 1/2), 2.74 eV for Cd on Se (3+, spin 1/2), 4.04 eV for Sc on Se (4+, spin 1/2), 1.05 eV for Se on Cd (+, spin 1/2), 3.31 eV for Sc on Se (3+) and 2.73 eV for Cd on Se (2+). Where a defect costs more at a greater charge, by these energies it never takes that charge with the Fermi level in the gap. Sc on Cd (+) has 4 Se at 2.56 Å, where Cd had 4 Se at 2.62 Å.", "n-type limit: −0.57 eV, counted from the conduction-band bottom into the gap, and so inside the band. Only with the Fermi level there would the Cd vacancy (2−) cost nothing. This is in the growth that favours n-type doping most, with chemical potentials, counted from the elements at 0 K, of 0.00 eV for Cd, −2.73 eV for Sc and −1.47 eV for Se, in equilibrium with elemental Cd and solid Sc₂Se₃ from the Materials Project.", "In that growth, with the Fermi level at the conduction-band bottom, the formation energies, in the order in which the acceptors would pin it, are 1.15 eV for the Cd vacancy (2−), 0.81 eV for Cd on Sc (−), 3.06 eV for the Sc vacancy (3−), 3.94 eV for the Sc vacancy (2−, spin 1/2), 6.95 eV for interstitial Se (2−) and 5.26 eV for Se on Sc (−). Around the Cd vacancy (2−), its 4 nearest Se (at first 2.62 Å away) move about 0.1 Å inwards.", "Se on Cd (4+), Se on Cd (3+), Se on Sc (3+) and Se on Sc (2+) are left out, since each doesn't hold that charge here, and takes electrons from the valence band or from distant atoms. Sc on Se (+), the Se vacancy (2−), the Se vacancy (−), interstitial Se (−), Se on Sc (3−), Se on Sc (2−), Cd on Se (2−), Cd on Se (−) and Sc on Se (−) are left out, since each doesn't hold that charge here, and gives electrons to the conduction band or to distant atoms. Whether a defect holds a charge was tested only in PBEsol or r²SCAN, so a state that is left out might be held with the Fermi level between r²SCAN's band edge and HSE06's. Both limits lie beyond r²SCAN's own band edges, so such a state could pin the Fermi level sooner. A hole or an electron in a wide orbital that is made of a band's own states is taken to move with that band's edge from r²SCAN to HSE06. The formation energies above include that change, which is 0.27 eV for Sc on Se (4+, spin 1/2) and 0.23 eV for the Sc vacancy (2−, spin 1/2).", "The remaining notes are on the crystal's structure and ground state.", "At its size, the gap in r²SCAN+rVV10 is typically 20 to 40% too narrow, by our tests, and can be under half the real one."]}, "run_times": {"this_property": ["Our DFT code, r²SCAN single point, 2 runs (14 atoms): 6 s (3×3×3 k-mesh) and 10 s (5×5×5 k-mesh) on 4 vCPUs (AMD EPYC).", "Our DFT code, r²SCAN single point with band energies, 2 runs (14 atoms, 4×4×4 k-mesh): 10 s (bands at 2 k-points) and 20 s (bands at 32 k-points) on 4 vCPUs (AMD EPYC).", "Our DFT code, HSE06 single point (14 atoms, 4×4×4 k-mesh): 33 s on 16 vCPUs (AMD EPYC 9R45).", "Our DFT code, r²SCAN single point with band energies (14 atoms, 4×4×4 k-mesh, bands at 4 k-points): 5 s on 4 vCPUs (AMD EPYC 9R45).", "Our DFT code, r²SCAN DFPT Γ-point phonons, permittivity and Born charges with their ground state (14 atoms, 4×4×4 k-mesh, 6×6×6 k-mesh for the density and further k-points of its own for the field's response): 2.4 min on 4 vCPUs (Intel Xeon 6975P-C).", "pydefect, finite-size charge corrections, 67 runs: 2 to 4 s each on 4 vCPUs, summing to 3.0 min.", "Its runs, timed or not, include those on the perfect crystal, and any on an element, but not those behind its hull of competing phases."]}}